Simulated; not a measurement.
{"formula": "Mg5TeSe4", "space_group": "I-4m2", "property": "electric field gradients and quadrupole couplings", "method": {"name": "r²SCAN+rVV10", "program": "dft", "known_error": "In our tests on 74 crystals, 83 quadrupole couplings of various elements lay typically 10% from the measured ones, and within 25% four times in five, though small ones can be far off."}, "notes": ["The gradients are for atoms at rest. Vzz is the tensor's principal value of largest size. A coupling is the size of eQVzz/h, for the isotope's tabulated quadrupole moment Q (Stone, IAEA, INDC(NDS)-0833, 2021). A site's number counts its element's sites in the structure's order.", "Spin–orbit coupling is left out, which can move the gradients at and beside Te. In our tests it moved some heavy elements' by next to nothing, and Bi's in Bi₂Se₃ by over half.", "The remaining notes are on the crystal's structure and ground state.", "The gap in r²SCAN+rVV10 is typically 20 to 30% too narrow, by our tests."], "structure": {"cell": {"a": 4.274, "c": 29.983}, "sites": [["Mg", "2a", 0, 0, 0], ["Mg", "4e", 0, 0, 0.1925], ["Mg", "4e", 0, 0, 0.404], ["Te", "2c", 0, 0.5, 0.25], ["Se", "4f", 0, 0.5, 0.048], ["Se", "4f", 0, 0.5, 0.6441]], "relaxed_in": "r²SCAN+rVV10", "starting_structure": "a calculated one, made by putting other elements into a structure from the Materials Project or the Crystallography Open Database and relaxing it with the learned potential PET-OMat"}, "values": {"sites": {"Mg1": {"Vzz_1e21_V_per_m2": 0.26, "asymmetry": 0.0, "Vzz_axis": "along c", "isotope": "25Mg", "quadrupole_coupling_size_MHz": 1.26, "highest_NQR_line_MHz": 0.377}, "Mg2": {"Vzz_1e21_V_per_m2": 0.32, "asymmetry": 0.35, "Vzz_axis": "at right angles to c", "isotope": "25Mg", "quadrupole_coupling_size_MHz": 1.54, "highest_NQR_line_MHz": 0.452}, "Mg3": {"Vzz_1e21_V_per_m2": 0.26, "asymmetry": 0.09, "Vzz_axis": "along c", "isotope": "25Mg", "quadrupole_coupling_size_MHz": 1.27, "highest_NQR_line_MHz": 0.381}, "Te": {"Vzz_1e21_V_per_m2": 9.57, "asymmetry": 0.0}, "Se1": {"Vzz_1e21_V_per_m2": -1.2, "asymmetry": 0.0}, "Se2": {"Vzz_1e21_V_per_m2": -1.99, "asymmetry": 0.18}}}, "ground_state": {"method": "r²SCAN+rVV10", "program": "dft", "energy_above_hull_meV_per_atom": 31, "magnetic_order": "none"}, "run_times": {"this_property": ["r²SCAN+rVV10 single point with electric field gradients (10 atoms, 144 k-points): 24 s on 4 vCPUs (AMD EPYC)."]}}